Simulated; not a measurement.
{"formula": "Ni2CuAl2", "space_group": "C2/c", "property": "plasma frequency and Fermi velocity", "method": {"name": "r²SCAN", "program": "The DFT code and BoltzTraP2 26.3.1", "known_error": "In our tests on 28 metals, its plasma frequencies missed the measured ones by 13% in the median and were mostly too high, most of all in the magnets Fe and FeSn, at 1.7 and 2.6 times the measured."}, "notes": ["BoltzTraP2 interpolated the bands from 3588 irreducible k-points. The sums over the Fermi surface are at 300 K, without spin–orbit coupling. The plasma frequency is Drude's, unscreened. All electrons are taken to have one mean free path λ, which isn't calculated. Correlations that make electrons heavier are left out."], "structure": {"cell": {"a": 8.739, "b": 4.474, "c": 6.535, "beta": 111.87}, "sites": [["Ni", "8f", 0.1083, 0.1532, 0.4576], ["Cu", "4e", 0, 0.6839, 0.25], ["Al", "8f", 0.1815, 0.3435, 0.147]], "relaxed_in": "r²SCAN", "starting_structure": "a calculated one from the Alexandria database"}, "values": {"plasma_frequency_eV": 4.2, "rms_fermi_velocity_1e5_m_per_s": 4.74, "resistivity_times_mean_free_path_1e-16_ohm_m2": 14.4, "lowest_plasma_frequency_eV": 3.69, "highest_plasma_frequency_eV": 4.5, "resistivity_times_mean_free_path_along_best_axis_1e-16_ohm_m2": 12.9, "resistivity_times_mean_free_path_along_worst_axis_1e-16_ohm_m2": 16.8}, "ground_state": {"method": "r²SCAN", "program": "dft", "energy_above_hull_meV_per_atom": 108, "magnetic_order": "none"}, "notes_on_the_results": {"notes": ["The plasma frequency is 4.50 eV at 18° from [10−1], 4.36 along b and 3.69 along [101], with a root mean square of 4.20. On their own k-mesh, these sums have 0.36 states per eV and atom at the Fermi level.", "The resistivity times λ is 12.9 × 10⁻¹⁶ Ω m² at 8° from [10−1], 14.1 along b and 16.8 at 9° from [101], with a harmonic mean of 14.4."]}, "run_times": {"this_property": ["r²SCAN single point with band energies, 11 runs (10 atoms, 405 k-points): from 8 s (bands at 205 k-points) to 20 s (bands at 897 k-points) on 16 vCPUs (Intel Xeon), summing to 2.9 min.", "BoltzTraP2, band interpolation and Boltzmann transport, 3 runs (10 atoms, 6 bands): from 8 s (205 irreducible k-points) to 16 s (1,326 irreducible k-points) on 4 vCPUs (AMD EPYC), summing to 32 s.", "BoltzTraP2, band interpolation and Boltzmann transport (10 atoms, 6 bands, 3,588 irreducible k-points): 35 s on 32 vCPUs (AMD EPYC).", "Together these used 68 vCPU-minutes."]}}